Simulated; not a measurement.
{"formula": "CsNa2Y2(BO3)(PO4)2", "space_group": "Cmcm", "property": "effective masses", "method": {"name": "r²SCAN without spin–orbit coupling or phonons, as the bare bands' conductivity masses, averaged over each edge's carriers at 300 K", "program": "The DFT code and BoltzTraP2 26.3.1", "known_error": "In our tests against HSE06 with spin–orbit coupling, r²SCAN's mean masses were 8% off for the electrons of 12 semiconductors and 13% off for the holes of nine, which were mostly too light."}, "notes": ["A carrier's mass is the harmonic mean over directions.", "The distance to the next band is the least at one k-point, among the states within 0.1 eV of the edge.", "Coordinates of k are in the reciprocal axes of the conventional cell.", "The remaining notes are on the crystal's structure and ground state.", "The gap in r²SCAN is typically 20 to 30% too narrow, by our tests."], "values": {"electron_mass_mₑ": 0.5, "electron_masses_by_direction_mₑ": {"along a": 0.44, "along b": 0.52, "along c": 0.56}, "electron_density_of_states_mass_mₑ": 0.5, "effective_density_of_conduction_states_at_300_K_per_cm3": 8.8e+18, "conduction_bottom_at": "Γ", "distance_to_the_next_conduction_band_eV": 0.99, "hole_mass_mₑ": 2.8, "hole_masses_by_direction_mₑ": {"along c": 1.0, "along a": 16, "along b": 26}, "hole_density_of_states_mass_mₑ": 7.0, "effective_density_of_valence_states_at_300_K_per_cm3": 4.7e+20, "valence_top_at": "near k = (0.33, 0, 0)", "distance_to_the_next_valence_band_eV": 0.0}, "structure": {"cell": {"a": 6.96, "b": 14.947, "c": 10.614}, "sites": [["Cs", "4c", 0, 0.0186, 0.25], ["Na", "8g", 0.2422, 0.2594, 0.25], ["Y", "8f", 0, 0.3812, 0.0301], ["B", "4c", 0, 0.4827, 0.25], ["P", "8f", 0, 0.1839, 0.525], ["O", "4c", 0, 0.3896, 0.25], ["O", "8f", 0, 0.2244, 0.1084], ["O", "8f", 0, 0.266, 0.6143], ["O", "8f", 0, 0.4765, 0.6341], ["O", "16h", 0.1792, 0.1266, 0.5498]], "relaxed_in": "r²SCAN", "starting_structure": "a calculated one from the Open Quantum Materials Database"}, "ground_state": {"method": "r²SCAN", "program": "dft", "energy_above_hull_meV_per_atom": 0, "magnetic_order": "none"}, "run_times": {"this_property": ["r²SCAN single point with band energies, 5 runs (38 atoms, 24 k-points): from 24 s (bands at 251 k-points) to 46 s (bands at 320 k-points) on 16 vCPUs, summing to 2.7 min.", "r²SCAN single point with band energies, 2 runs (38 atoms, 24 k-points): 11 s (bands at 1 k-point) and 13 s (bands at 4 k-points) on 4 vCPUs (AMD EPYC).", "BoltzTraP2, band interpolation and Boltzmann transport (38 atoms, 13 bands, 403 irreducible k-points): 11 s on 4 vCPUs (AMD EPYC).", "Together these used 46 vCPU-minutes."]}}